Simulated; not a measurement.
{"formula": "K3Sr2USe6", "space_group": "C2/m", "property": "a calculation that gave no result", "of": {"calculation": "a fit to the energies of spin orders", "settings": {"transition": "Néel"}}, "method": {"name": "a fit to the energies of spin orders, for the crystal as relaxed in r²SCAN+rVV10", "program": "The DFT code for the ground state"}, "notes": ["The remaining notes are on the crystal's structure and ground state.", "A partly filled 5f shell has several states in r²SCAN, and a calculation can end in one that is up to 0.1 eV per atom above the lowest, with another gap and another ranking of the magnetic orders.", "The ground state's moments on uranium are the spins alone, without the orbital moments that spin–orbit coupling brings. The real moments on uranium, and their order, may be quite different, or they may vanish.", "r²SCAN puts the filled 5f levels of uranium too high and the empty ones too low, so the real gap may be much wider than r²SCAN's.", "With spin–orbit coupling a gap in r²SCAN+rVV10 is usually too narrow, so it needn't be nearer the real one than the gap without.", "r²SCAN+rVV10 can choose the wrong magnetic order, or give one to a crystal that really has none."], "caution": "The crystal's structure or ground state is in some doubt; see the notes after the results.", "structure": {"cell": {"a": 7.57, "b": 13.094, "c": 7.92, "beta": 108.69}, "sites": [["K", "2a", 0, 0, 0], ["K", "4g", 0, 0.327, 0], ["Sr", "4h", 0, 0.1661, 0.5], ["U", "2d", 0, 0.5, 0.5], ["Se", "4i", 0.2708, 0, 0.713], ["Se", "8j", 0.2223, 0.3486, 0.7127]], "relaxed_in": "r²SCAN+rVV10", "starting_structure": "a calculated one from the Alexandria database"}, "ground_state": {"method": "r²SCAN+rVV10", "program": "dft", "energy_above_hull_meV_per_atom": 0, "magnetic_order": "antiferromagnetic"}, "notes_on_the_results": {"notes": ["The script that sets up and analyses its runs stopped with an error, which tells nothing about the crystal or the program.", "The remaining notes are on the crystal's structure and ground state.", "The spins lie 7.6 Å or more apart and hardly couple, so they would be paramagnetic at all but the lowest temperatures.", "The ground state's band edges weren't searched for again with spin–orbit coupling, so its gap with that may be too wide."]}, "run_times": {"this_calculation": ["r²SCAN+rVV10 single point, 10 runs (24 atoms, spin-polarised): from 8 s (12 k-points) to 22 s (18 k-points) on 16 vCPUs, summing to 2.4 min.", "UppASD, classical Heisenberg Monte Carlo temperature scan with the model's ground state, unfinished (2 spins and 4 couplings per cell, supercells of some thousands of spins): 34 s on 16 vCPUs (Intel Xeon).", "Together these used 47 vCPU-minutes."]}}